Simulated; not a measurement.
{"formula": "Bi4FeS7", "space_group": "C2/m", "property": "lattice thermal conductivity", "of": {"temperature_K": 300}, "method": {"name": "the phonons' Boltzmann equation by relaxation times, with three-phonon and isotope scattering but none by spins, and wave-like tunnelling between branches, on forces from r²SCAN", "program": "The DFT code and phono3py 4.13, with our own scripts for the force constants", "known_error": "In our tests near 300 K, some in PBEsol, crystals that were too anharmonic for this method or had imaginary modes came out at 0.3 to 4 times the measured value."}, "notes": ["The forces are those of the antiferromagnetic state that was calculated, at 0 K. Heat that the spins carry is left out, and so is their scattering of phonons. That scattering would lower the lattice's part, above all where the spins are disordered. In our test at 300 K, MnF₂, MnO and MnTe, and NiO and Fe₂O₃ with a U, came out at 0.7 to 1.4 times their measured conductivities, but Cr₂O₃ at 3.4 times.", "An element's sites are numbered in the order in which the structure lists them.", "Wavevectors q are in the reciprocal axes of the conventional cell.", "The vibrations are calculated without spin–orbit coupling, which can shift them with such heavy atoms.", "The remaining notes are on the crystal's structure and ground state.", "r²SCAN's large moments can open a gap in a chalcogenide or pnictide of Fe, Co or Ni that is really a metal, as FeSe is, though a real gap may also be over twice as wide.", "r²SCAN can choose the wrong magnetic order, or give one to a crystal that really has none."], "caution": "Some of these results are doubtful; see the notes after them.", "values": {"conductivity_W_per_m_K": null}, "structure": {"cell": {"a": 12.75, "b": 3.985, "c": 11.936, "beta": 104.33}, "sites": [["Bi", "4i", 0.1202, 0, 0.4233], ["Bi", "4i", 0.3175, 0, 0.1563], ["Fe", "2a", 0, 0, 0], ["S", "2d", 0, 0.5, 0.5], ["S", "4i", 0.0306, 0, 0.8103], ["S", "4i", 0.2535, 0, 0.6395], ["S", "4i", 0.3534, 0, 0.9505]], "relaxed_in": "r²SCAN", "starting_structure": "a measured one from the Crystallography Open Database"}, "ground_state": {"method": "r²SCAN", "program": "dft", "energy_above_hull_meV_per_atom": 31, "magnetic_order": "antiferromagnetic"}, "notes_on_the_results": {"notes": ["The conductivity isn't settled, since the fitted force constants give imaginary phonons, among them one of 14i cm⁻¹ at the zone-boundary point q = (1, 0, 0) (in the Brillouin zone of C2/m), with 62% of its kinetic energy on S (52% on S1) and 31% on Bi (21% on Bi1), so the crystal may be unstable at 0 K in this method, though the error from the fit or the k-points can be as large in a soft mode.", "With the imaginary modes simply left out, phono3py gives 0.59 W/(m K) at 300 K, as a mean over directions, with principal values from 0.35 to 0.85. That is by relaxation times and tunnelling, and without four-phonon scattering. It may be far off, and counts as no value. In our test in DFT, five real crystals with modes of up to 110i cm⁻¹ came out at 0.3 to 1.9 times their measured conductivities.", "Its harmonic spectrum, by frozen waves, leaves it unsettled whether any mode is imaginary. The lowest came out at 10i cm⁻¹ at the zone-boundary point q = (1, 0, 0)."]}, "run_times": {"this_property": ["Drawing of randomly displaced supercells: 2 s on 4 vCPUs (AMD EPYC).", "r²SCAN single point, 62 runs (spin-polarised): from 91 s (72 atoms, 4 k-points) to 14 min (120 atoms, 2×2×2 k-mesh) on 16 vCPUs (AMD EPYC), summing to 4.5 h.", "PBEsol+U single point, 4 runs (24 atoms, spin-polarised): from 16 s (15 k-points, light settings) to 64 s (20 k-points) on 4 vCPUs (AMD EPYC), summing to 2.7 min.", "PBEsol+U single point (24 atoms, 90 k-points, spin-polarised): 18 s on 16 vCPUs (AMD EPYC).", "PBEsol+U search for the lowest filling of the orbitals, 2 runs (24 atoms, 10 k-points, spin-polarised, light settings): 70 s to 3.5 min each on 4 vCPUs (AMD EPYC).", "PBEsol+U relaxation (24 atoms, 20 k-points, spin-polarised, 6 steps): 26 s on 16 vCPUs (AMD EPYC).", "PBEsol+U single point with band energies, 3 runs (24 atoms, 90 k-points, spin-polarised): from 28 s (bands at 41 k-points) to 43 s (bands at 63 k-points) on 16 vCPUs (AMD EPYC), summing to 1.7 min.", "PBEsol+U DFPT permittivity and Born charges with their ground state (24 atoms, 60 k-points, spin-polarised): 51 min on 32 vCPUs (Intel Xeon).", "phono3py, harmonic phonons, after a fit of force constants to given forces (12 atoms, 750 q-points): 65 s on 16 vCPUs (Intel Xeon).", "phono3py, phonon Boltzmann transport by relaxation times with three-phonon scattering, after a fit of force constants to given forces (12 atoms, 750 q-points): 4.7 min on 16 vCPUs (Intel Xeon).", "Together these used 103 vCPU-hours."]}}